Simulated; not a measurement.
{"formula": "LiInThCl6", "space_group": "P-31c", "property": "Bader charges", "method": {"name": "r²SCAN+rVV10, with Bader's analysis of the density", "program": "our DFT code", "known_error": "In our tests on over 100 crystals, our DFT code's and VASP's mean charges of an element differed by 0.01 e in the median, and by about 0.3 e at most, in perchlorates, where our DFT code's match a calculation with all the electrons."}, "notes": ["A Bader charge is not an oxidation state: in a salt it's usually smaller, and in an alloy it also counts how the atoms share the space.", "Our own script averages the atoms' charges, and gives any maximum of the density on a bond between two like atoms of a non-metal or metalloid to those atoms.", "The values leave out spin–orbit coupling.", "The remaining notes are on the crystal's structure and ground state.", "The gap of a halide in r²SCAN+rVV10 is typically 25 to 35% too narrow, by our tests."], "values": {"mean_charges_e": {"Li": 0.92, "In": 0.85, "Th": 2.62, "Cl": -0.73}, "mean_basin_volumes_Å3": {"Li": 3.7, "In": 31.0, "Th": 20.2, "Cl": 34.8}}, "structure": {"cell": {"a": 6.823, "c": 13.397}, "sites": [["Li", "2c", "1/3", "2/3", 0.25], ["In", "2b", 0, 0, 0], ["Th", "2d", "2/3", "1/3", 0.25], ["Cl", "12i", 0.0123, 0.3767, 0.1369]], "relaxed_in": "r²SCAN+rVV10", "starting_structure": "a calculated one from the Alexandria database"}, "ground_state": {"method": "r²SCAN+rVV10", "program": "our DFT code", "energy_above_hull_meV_per_atom": 63, "magnetic_order": "none"}, "notes_on_the_results": {"notes": ["The basins leave out 2% of the cell, where the density is under 0.001 electrons per bohr³."]}, "run_times": {"this_property": ["Our DFT code, r²SCAN+rVV10 single point with Bader charges (18 atoms, 75 k-points): 26 s on 4 vCPUs (AMD EPYC)."]}}